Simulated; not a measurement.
{"formula": "La2Au", "space_group": "Pnma", "property": "orbital make-up of the electronic states", "method": {"name": "r²SCAN, with Löwdin's projections of the states", "program": "our DFT code", "known_error": "In our tests on 61 crystals, our DFT code and VASP agreed within 0.05 eV on a centre and 1 point on a share nine times in ten, but another choice of orbitals often changes a share by 10 to 60% of itself, and typically moves a centre by 0.1 eV, or by 0.3 for an early metal's d and 0.7 for a metal's p."}, "notes": ["Our DFT code projects the states on free atoms' orbitals, made orthogonal by Löwdin's method, and our own script averages over energy, so counts and shares are approximate.", "A shell's centre is the mean energy of the middle 80% of its filled states, over all its element's atoms, and its marks are the means around their 10% and 90% points. Its count includes its share of the bonds, so a formally empty shell has one too.", "Energies are from the Fermi level, and states are counted down to −12 eV, or −17 for La 5d. A shell may have gaps between its marks, so its centre is a mean and needn't be a level. Weight in a distant band can pull a mark far out, and the centre too.", "Densities of states are of both spins, and are converged to about 5%, except beside narrow peaks and in dips. Those at the Fermi level are averaged over about 0.1 eV, so beside a steep edge they take in its tail.", "The rest of the states lies in shells that aren't named, such as most elements' outer s, or in no orbital, as between the atoms. Most metals' empty p shells aren't projected on, so their neighbours' counts and shares take in part of that weight.", "The d shell of La is wide enough to take in part of the neighbours' states, so its weight in the filled states and at the Fermi level can be too high.", "The f shell of La is empty in the free atom, so its count is mixed in from other states, and its weight in the filled states and at the Fermi level depends much on the projection.", "These states are calculated without spin–orbit coupling, which would split Au 5d."], "values": {"filled_shells": {"La 5d": {"electrons_per_atom": 2.3, "centre_eV": -1.52, "lower_mark_eV": -4.8, "upper_mark_eV": -0.2}, "La 4f": {"electrons_per_atom": 0.1, "centre_eV": -1.57, "lower_mark_eV": -5.0, "upper_mark_eV": -0.1}, "Au 5d": {"electrons_per_atom": 9.4, "centre_eV": -4.96, "lower_mark_eV": -5.1, "upper_mark_eV": -4.8}}, "states_at_the_fermi_level_per_eV_per_atom": 0.89, "mean_states_per_eV_per_atom_in_ranges_from_the_fermi_level": {"−1.5 to 0 eV": 0.92, "−0.3 to 0 eV": 0.92, "0 to 0.3 eV": 0.86, "0 to 1.5 eV": 1.48}, "shares_at_the_fermi_level_percent": {"La 5d": 68, "La 4f": 9, "Au 5d": 3, "the rest": 20}, "states_at_the_fermi_level_per_eV_per_atom_of_its_element": {"La 5d": 0.91, "La 4f": 0.12, "Au 5d": 0.077}}, "structure": {"cell": {"a": 7.463, "b": 5.173, "c": 9.514}, "sites": [["La", "4c", 0.0002, 0.25, 0.1722], ["La", "4c", 0.1501, 0.25, 0.5922], ["Au", "4c", 0.2416, 0.25, 0.9084]], "relaxed_in": "r²SCAN", "starting_structure": "a calculated one from the Materials Project"}, "ground_state": {"method": "r²SCAN", "program": "our DFT code", "energy_above_hull_meV_per_atom": 0, "magnetic_order": "none"}, "notes_on_the_results": {"notes": ["Within 1.5 eV of the Fermi level the density of states, per eV and atom and averaged over about 0.1 eV, is highest (2.69) at the upper end of that range. Within 1.5 eV of the Fermi level it is lowest (0.53) at +0.40 eV."]}, "run_times": {"this_property": ["Our DFT code, r²SCAN single point with density of states (12 atoms, 140 k-points, 819-point k-mesh for the density of states): 31 s on 16 vCPUs (AMD EPYC)."]}}